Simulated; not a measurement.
{"formula": "ZrFeCoSi2", "space_group": "I-4m2", "property": "optical response and colour of a metal", "method": {"name": "r²SCAN", "program": "dft", "known_error": "In our tests on 21 metals, its reflectance near 633 nm missed the measured one by 4 percentage points in the median, but by 19 to 28 in copper, TiN and AuAl₂, and in an earlier test by 38 in VN."}, "notes": ["The spectrum is that of independent particles, without local fields or spin–orbit coupling. The free electrons' damping isn't calculated, but taken as 0.1 eV. The transitions between bands are smeared by 0.1 eV, and their lifetimes, which would smooth peaks and dips, are left out.", "A reflectance is a flat surface's at normal incidence, and the colour is that of its mirror reflection in daylight. They and ε are means over polarisations. The film is free-standing and has that mean ε, and the sunlight is AM1.5G. The sphere is far smaller than the wavelength, and a value for a range is a mean over photon energy.", "The lowest plasmon is taken as the first energy at which ε₁ rises through zero with an ε₂ under 2, or under 5 if that zero is sharp. The strongest peak of energy loss can lie far higher. Over 8 eV ε₁ often grazes zero, so the plasmon can be many eV wide, and another zero could have counted. Its energy hasn't been tested against measurement.", "The remaining notes are on the crystal's structure and ground state.", "r²SCAN puts the magnetic metals Cr, Fe and Co too low in energy beside many of their compounds, so one that has been made can seem unstable, most of all where that element is among its competing phases."], "structure": {"cell": {"a": 3.784, "c": 9.377}, "sites": [["Zr", "2a", 0, 0, 0], ["Fe", "2c", 0, 0.5, 0.25], ["Co", "2d", 0, 0.5, 0.75], ["Si", "4e", 0, 0, 0.3731]], "relaxed_in": "r²SCAN", "starting_structure": "a calculated one from the Open Quantum Materials Database"}, "values": {"unscreened_plasma_energy_of_free_electrons_eV": 4.06, "least_unscreened_plasma_energy_over_polarisations_eV": 3.54, "polarisation_of_plasmon_and_onset": "along c", "lowest_plasmon_eV": 19.53, "interband_onset_eV": null, "reflectance_percent": {"450 nm": 41, "550 nm": 41, "633 nm": 47, "650 nm": 47}, "permittivity_at_633_nm": {"ε1": 1.8, "ε2": 15}, "interband_ε2": {"0.5 eV": 49, "0.75 eV": 32, "1 eV": 26, "1.25 eV": 22, "1.5 eV": 16, "2 eV": 14, "3 eV": 13, "5 eV": 8.5}, "colour_CIELAB": {"L*": 71, "a*": 4, "b*": 1, "C*": 4}, "sunlight_absorbed_by_an_opaque_piece_percent": 48, "daylight_through_a_10_nm_film_percent": 34, "width_of_hyperbolic_range_eV": 0.0, "absorption_of_a_small_sphere_in_water_um2_per_um3": {"400 to 700 nm": 15, "700 to 1350 nm": 7.1}, "mean_interband_ε2_from_800_to_2500_nm": 28}, "ground_state": {"method": "r²SCAN", "program": "dft", "energy_above_hull_meV_per_atom": 27, "magnetic_order": "none"}, "notes_on_the_results": {"notes": ["The free electrons' plasma energy is 4.06 eV (3.5 across c and 4.9 along c). The plasmon is given for light polarised along c, where the crystal conducts best. That polarisation's ε₁ first rises through zero at 1.65 eV, but with an ε₂ of 8.9 that is too damped to count as a plasmon. The lowest zero that is sharp, or has little loss, is the plasmon at 19.53 eV.", "Up to 8 eV, the mean ε₂ of the transitions between bands has a local peak of 11 at 5.7 eV. For light polarised along c, the ε₂ of the transitions between bands is already over 1 at 0.3 eV, the lowest energy that is looked at, so no onset is given. A clear window, in which it stays under 1 just above the plasmon, is looked for only where the plasmon lies under 5 eV.", "At 633 nm, by axis, ε is −0.31 + 17i across c and 6.2 + 11i along c. Depending on the polarisation, it reflects 51% across c and 38% along c, a contrast of 13 points.", "The absorption of a small sphere of it in water has no strong, clear peak between 0.5 and 5 eV, but rises to 43 μm² per μm³ by 5 eV. The sphere's plasmon needs ε₁ near −3.5 and a small ε₂.", "From 0.78 eV to 1.27 eV, ε₁ is negative for one polarisation and positive for another, and that is the widest of several such stretches. But to count as hyperbolic it has to be larger in size than ε₂ in both, and no such range is 0.05 eV wide. Within that stretch it comes nearest at 1.00 eV, where ε is 8.4 + 30i across c and −24 + 22i along c."]}, "run_times": {"this_property": ["r²SCAN single point with independent-particle optics (5 atoms, 864 k-points, 64 bands, k·p interpolation between the k-points): 50 s on 4 vCPUs (AMD EPYC)."]}}